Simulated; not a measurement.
{"formula": "Sr2CoO4", "space_group": "C2/m", "property": "relaxed structure and formation energy", "method": {"name": "r²SCAN+U (U = 2.3 eV on Co)", "program": "dft", "known_error": "On oxides and halides with a U in our tests, it missed measured formation enthalpies by 0.03 eV per atom and volumes by 1% on average. Its competing phases and elements may have used any of our builds. Put on one zero, their energies agreed within 0.13 meV per atom in nine of ten, but about one magnetic run in fifty ended in another state."}, "notes": ["A learned potential took the relaxation's first steps, and DFT finished it. No distortion of lower symmetry was looked for, except any that an order of spins or orbitals brings, so the crystal may be unstable against one.", "The hull is built from a list of measured and predicted phases of these elements, in the same method. Most of those were relaxed by a learned potential and then loosely by DFT, which in a few left the potential's cell as it was.", "The energies of the metals with a U, and of O₂, F₂ and Cl₂, each have a shift that is fitted to measured formation enthalpies.", "The states at the Fermi level are averaged over about 0.1 eV.", "A label such as Sr1 counts that element's sites, in the structure's order.", "The formation energy is relative to fcc Sr (ferromagnetic in r²SCAN, unlike the real metal; the moments lower that metal by about 8 meV per Sr atom), Co's fitted energy and O₂'s fitted energy.", "The relaxed crystal is itself among the listed phases, one from the Materials Project.", "r²SCAN+U can choose the wrong magnetic order, or give one to a crystal that really has none."], "caution": "Some of these results are doubtful; see the notes after them.", "structure": {"cell": {"a": 12.921, "b": 3.905, "c": 7.62, "beta": 107.19}, "sites": [["Sr", "4i", 0.3586, 0, 0.1753], ["Sr", "4i", 0.3583, 0, 0.683], ["Co", "2a", 0, 0, 0], ["Co", "2c", 0, 0, 0.5], ["O", "2b", 0, 0.5, 0], ["O", "2d", 0, 0.5, 0.5], ["O", "4i", 0.0005, 0, 0.766], ["O", "4i", 0.1528, 0, 0.5751], ["O", "4i", 0.1599, 0, 0.0818]], "relaxed_in": "r²SCAN+U (U = 2.3 eV on Co)", "before_relaxation": {"source": "a calculated one from the Materials Project", "space_group": "C2/m", "cell": {"a": 12.99, "b": 3.927, "c": 7.775, "beta": 107.43}, "sites": [["Sr", "4i", 0.3593, 0, 0.1753], ["Sr", "4i", 0.359, 0, 0.6838], ["Co", "2a", 0, 0, 0], ["Co", "2c", 0, 0, 0.5], ["O", "2b", 0, 0.5, 0], ["O", "2d", 0, 0.5, 0.5], ["O", "4i", 0.0001, 0, 0.7661], ["O", "4i", 0.1527, 0, 0.5752], ["O", "4i", 0.1598, 0, 0.0807]]}}, "values": {"formation_energy_eV_per_atom": -2.274, "energy_above_hull_meV_per_atom": 6, "band_gap_eV": 0.0, "states_at_fermi_level_per_eV_per_atom": 0.05, "unenhanced_sommerfeld_coefficient_mJ_per_K2_per_mol_of_atoms": 0.11, "density_g_per_cm3": 5.39, "volume_Å3_per_atom": 13.12, "magnetic_order": "ferromagnetic", "kind_of_order_is_decided_in_this_method": false, "net_moment_μB_per_formula_unit": 3.0, "dimensions_of_bonding": 3, "is_polar": false, "nearest_neighbours_Å": {"Co–O": 1.78, "Sr–O": 2.45}, "neighbours": {"Sr1 and Sr2": "9 O at 2.45 to 2.76 Å", "Co1": "6 O (2 at 1.78, 2 at 1.95 and 2 at 1.97 Å) [CoO₆ octahedron, uneven bonds]", "Co2": "6 O (2 at 1.89, 2 at 1.95 and 2 at 2.03 Å) [CoO₆ octahedron]", "O1 and O2": "2 Co at 1.95 Å (180° apart) and 4 Sr at 2.56 to 2.61 Å", "O3": "2 Co at 1.78 and 2.03 Å (180° apart) and 4 Sr (2 at 2.62 and 2 at 2.63 Å)", "O4 and O5": "1 Co at 1.89 to 1.97 Å and 5 Sr at 2.45 to 2.76 Å"}, "shortest_distances_of_other_pairs_Å": {"Sr–Co": 3.22, "Sr–Sr": 3.49, "Co–Co": 3.81}, "lowest_mixture_of_other_formulas": [{"formula": "Sr6Co5O15", "space_group": "R3", "share_of_atoms": 0.743, "formation_energy_eV_per_atom": -2.112, "structure_is_from": "the Materials Project"}, {"formula": "SrO", "space_group": "Fm-3m", "share_of_atoms": 0.171, "formation_energy_eV_per_atom": -3.05, "structure_is_from": "the Materials Project"}, {"formula": "SrO2", "space_group": "C2/c", "share_of_atoms": 0.086, "formation_energy_eV_per_atom": -2.196, "structure_is_from": "OQMD"}], "energy_above_that_mixture_meV_per_atom": 6}, "notes_on_the_results": {"notes": ["Another state ties with parallel spins, which are shown by convention.", "Through its 9 O, each Sr shares faces with 5 Sr and 4 Co, edges with 4 Sr, and corners with 8 Sr and 1 Co. Through its 6 O, each Co shares faces with 8 Sr, and corners with 2 Sr and 4 Co (Co–O–Co 180°).", "Another structure of this formula, one from the Materials Project in space group C2/m too but with its atoms arranged differently, lies 5 meV per atom below the crystal. That structure has a formation energy of −2.280 eV per atom and 13.1 Å³ per atom, and is listed with 28 atoms in its primitive cell. On its own mesh of k-points, that structure's gap is 0.8 eV in r²SCAN+U (a full calculation may find another magnetic order, and a gap that differs by about 1 eV).", "The SrO₂ in the mixture lies 9 meV per atom below a measured form, which is in space group I4/mmm (COD 1010114).", "Another structure of this formula, one from the Materials Project in space group I4/mmm, lies 6 meV per atom above the crystal.", "The magnetic order is undecided, since the lowest states are too close to rank with confidence.", "Occupations of the d shells' natural orbitals, out of 1 for each spin, with U = 2.3 eV on Co: Co1, majority 1.00 × 3, 0.87, 0.76 and minority 1.00, 0.46, 0.30, 0.29 × 2; Co2, majority 1.00 × 3, 0.96, 0.88 and minority 0.99, 0.43, 0.23, 0.22, 0.21.", "The electrons with a U may settle in several states, and this is the lowest that a search found in this cell.", "Its electrons could fill whole bands, but these overlap the next by at least 1.79 eV.", "The crystal comes out as a metal with its U, which suits insulators: a U favours moments, and an order of charges or orbitals that would open a gap can be missed."]}, "run_times": {"relaxation_and_ground_state": ["The learned potential PET-OMat, first guess at the structure, which DFT may not use (14 atoms): 12 s on 4 vCPUs (Intel Xeon).", "r²SCAN+U single point, 10 runs (14 atoms): from 10 s (36 k-points, spin-polarised, light settings) to 47 s (60 k-points, spin-polarised) on 4 vCPUs (Intel Xeon), summing to 4.8 min.", "r²SCAN+U single point, 14 runs (spin-polarised, light settings): from 6 s (14 atoms, 144 k-points) to 52 s (56 atoms, 48 k-points) on 16 vCPUs, summing to 4.0 min.", "r²SCAN+U search for the lowest filling of the orbitals, 2 runs (14 atoms, 16 k-points, spin-polarised, light settings): 13 s to 7.3 min each on 4 vCPUs (Intel Xeon).", "r²SCAN+U relaxation, 6 runs (spin-polarised): from 33 s (14 atoms, 225 k-points, 8 steps) to 2.9 min (28 atoms, 320 k-points, 7 steps) on 16 vCPUs, summing to 8.2 min.", "r²SCAN+U single point with band energies, 2 runs (14 atoms, 640 k-points, spin-polarised): 25 s (bands at 314 k-points) and 26 s (bands at 12 k-points) on 16 vCPUs (AMD EPYC).", "Together these used 4.3 vCPU-hours."]}}